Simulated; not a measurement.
{"formula": "NaAsF6", "space_group": "R-3", "property": "lattice thermal conductivity", "of": {"temperature_K": 600}, "method": {"name": "the phonons' Boltzmann equation with three-phonon, four-phonon and isotope scattering, and wave-like tunnelling between branches, on forces from r²SCAN", "program": "The DFT code, phono3py 4.13 and FourPhonon 1.3, with our own scripts for the force constants", "known_error": "In our tests near 300 K, some in PBEsol, crystals that were too anharmonic for this method or had imaginary modes came out at 0.3 to 4 times the measured value."}, "notes": ["The crystal is taken as perfectly ordered, and any mixing of its elements on one kind of site, as in a solid solution, would usually lower the conductivity, and greatly if their masses differ widely.", "Wavevectors q are in the reciprocal axes of the conventional cell.", "The remaining notes are on the crystal's structure and ground state.", "The gap of a halide in r²SCAN is typically 25 to 35% too narrow, by our tests."], "caution": "Some of these results are doubtful; see the notes after them.", "values": {"conductivity_W_per_m_K": null}, "structure": {"cell": {"a": 5.154, "c": 14.157}, "sites": [["Na", "3a", 0, 0, 0], ["As", "3b", 0, 0, 0.5], ["F", "18f", 0.0112, 0.2806, 0.571]], "relaxed_in": "r²SCAN", "starting_structure": "a calculated one from the Materials Project"}, "ground_state": {"method": "r²SCAN", "program": "dft", "energy_above_hull_meV_per_atom": 0, "magnetic_order": "none"}, "notes_on_the_results": {"notes": ["The conductivity isn't settled, since at 600 K the calculated widths of its phonons are on average 36.2% of their frequencies, counting none as over 100%, and we trust this perturbation theory only up to 8%. Without four-phonon scattering, whose calculated rates are unsure once they are so high, the mean width would be 5.8%. The fitted force constants give no imaginary phonon.", "The solution itself came to 1.00 W/(m K), as a mean over directions. That and the figures below may be far off, and count as no values. In our tests, crystals that were too anharmonic mostly came out at 0.4 to 0.9 times their measured conductivities, but CuI at 4 times. The force constants were fitted to the forces in 170 randomly displaced supercells, with Born charges found by perturbation theory with r²SCAN.", "By direction, the solution came to 0.98 W/(m K) in the plane of a and b, and 1.04 along c.", "The heat capacity is 2.84 MJ/(m³ K). In displacements as large as classical thermal motion's, the cubic forces are 22% of the harmonic ones. The strongest bonds set that figure, which says little of a loosely held atom. Over all the modes, most of which carry little heat, the phonons' widths are on average 36.2% of their frequencies, and would be 5.8% without four-phonon scattering. Four-phonon collisions make 56% of the scattering of those that carry the heat.", "Half of the heat is carried by phonons below 27 cm⁻¹, and nine tenths below 380, in a spectrum that reaches 744 and whose widest gap runs from 411 to 566. Half is carried by free paths of over 2.2 nm, in modes that hold 0.49% of the heat capacity. Half is carried by phonons that are faster than 2.4 km/s, and half by those that live longer than 0.89 ps. These medians follow whichever modes still carry the heat, so more scattering can raise them.", "By frequency, in steps of 50 cm⁻¹ from zero, the shares of the heat are 79, 5, 0, 1, 3, 0, 0, 6 and 2%, with 3% above 450. By branch, counted from the lowest at each wavevector, the first 6 carry 37, 32, 13, 1, 1 and 1%, and the other 18 together 16%.", "These are the 8 modes with the largest shares of the heat on this mesh of 1,089 wavevectors, each with its number of equivalent wavevectors, its frequency, speed and lifetime, and their joint share: branch 1 at q = (1/11, 0, 0), ×6, 9 cm⁻¹, 2.8 km/s, 6.1 ps, 9.5%; branch 2 at q = (1/11, 0, 0), ×6, 15 cm⁻¹, 3.4 km/s, 3.6 ps, 8.5%; branch 3 at q = (1/11, 0, 0), ×6, 21 cm⁻¹, 3.6 km/s, 1.4 ps, 3.8%; branch 2 at q = (0, 1/11, 1/3), ×6, 18 cm⁻¹, 2.7 km/s, 2.5 ps, 3.7%; branch 1 at q = (1/11, 1/11, 0), ×6, 13 cm⁻¹, 2.2 km/s, 3.2 ps, 2.4%; branch 2 at q = (1/11, 0, 1/3), ×6, 27 cm⁻¹, 3.4 km/s, 0.93 ps, 2.1%; branch 1 at q = (0, 1/11, 1/3), ×6, 12 cm⁻¹, 1.5 km/s, 4.7 ps, 2.0%; branch 3 at q = (0, 0, 1/3), ×2, 24 cm⁻¹, 2.9 km/s, 2.4 ps, 1.9%. The modes nearest Γ also stand for the longer waves that the mesh misses, so their shares, and those of the lowest frequencies, depend on the mesh. The four-phonon rates are sampled at random, so the lifetime and share of a mode that is scattered mostly that way can be far off.", "It would be 106% higher without four-phonon scattering, the same with one isotope of each element, and the same by relaxation times. Tunnelling between modes gives 83% of it, or 0.83 W/(m K), which is left out of the shares of the heat above. Our own correction for the longest sound waves, which phono3py's mesh samples poorly, gives 3% of the conductivity. In grains of 100 nm, whose walls scatter every phonon, it is 0.99 W/(m K), or 99% as much. That includes 0.83 W/(m K) of tunnelling, which was calculated again with the walls' scattering added to the modes' widths. Of the heat in those grains, tunnelling aside, half is carried below 28 cm⁻¹ and nine tenths below 381, and the lowest three branches carry 81%. With tunnelling, the conductivity within such a grain is 0.97 W/(m K) along a, 0.97 along b and 1.03 along c. Tunnelling isn't calculated again for the mean values without four-phonon scattering and with one isotope of each element, but is held at 0.83 W/(m K).", "By the fitted force constants, the lowest optical mode at Γ is 84 cm⁻¹, with 100% of its kinetic energy on F; and the lowest mode of the waves that double the cell, at q = (0, 1/2, 1), is 34 cm⁻¹, moving the atoms mostly perpendicular to c, with 52% of its kinetic energy on F, 37% on As and 11% on Na. Under 40 cm⁻¹ the fit can be off by tens of cm⁻¹, and can hide a weak instability. A mode can be low because its atoms are heavy, so these shares needn't show which atom is held most loosely.", "At 600 K its phonons are strongly damped. Heat then also shifts their frequencies, which is left out, and can change the value by a third or more.", "A separate calculation of its harmonic spectrum, by frozen waves, found no imaginary mode at its own wavevectors."]}, "run_times": {"this_property": ["Drawing of randomly displaced supercells: 2 s on 4 vCPUs (AMD EPYC).", "r²SCAN single point, 174 runs: from 6 s (24 atoms, 12 k-points) to 21 s (40 atoms, 12 k-points) on 4 vCPUs (AMD EPYC), summing to 37 min.", "r²SCAN DFPT permittivity and Born charges with their ground state (8 atoms, 98 k-points, further k-points of its own for the field's response): 6 s on 16 vCPUs (AMD EPYC).", "phono3py and FourPhonon, phonon Boltzmann transport with three-phonon scattering and randomly sampled four-phonon processes, after a fit of force constants to given forces (8 atoms, 1,089 three-phonon q-points): 2.5 min on 16 vCPUs (Intel Xeon).", "Together these used 3.2 vCPU-hours."]}}